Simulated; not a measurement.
{"formula": "TlBr", "space_group": "Pm-3m", "property": "relaxed structure and ground state", "method": {"name": "revPBE", "program": "dft", "in_general": "The crystal is relaxed with density functional theory in a plane-wave PAW code, using revPBE, a GGA functional, with spin. DFT starts from a learned potential's guess (PET-MAD or PET-OMat) where that lies near the starting structure, and from the starting structure too where the guess goes far. A few collinear magnetic orders are tried wherever a moment survives, and the relaxation keeps the starting symmetry unless such an order lowers it. All this is at 0 K, for perfectly ordered crystals, without zero-point energy, spin–orbit coupling, a Hubbard U or long-range dispersion forces.", "caveats": ["Spin–orbit coupling, which is left out, may narrow this gap. In our tests on 202 insulators with thallium, pooled over methods from PBE and r²SCAN to hybrids and G₀W₀, it took 0.15 eV off the gap in the median, and up to 1.0."]}, "values": {"volume_Å3_per_atom": 35.97, "density_g_per_cm3": 6.56, "formation_energy_eV_per_atom": -0.846, "band_gap_eV": 2.28, "least_direct_gap_eV": 2.28, "magnetic_order": "none"}, "structure": {"cell": {"a": 4.159}, "sites": [["Tl", "1a", 0, 0, 0], ["Br", "1b", 0.5, 0.5, 0.5]], "relaxed_in": "revPBE", "starting_structure": "a measured one from the Crystallography Open Database", "before_relaxation": {"space_group": "Pm-3m", "cell": {"a": 3.98}, "sites": [["Tl", "1a", 0, 0, 0], ["Br", "1b", 0.5, 0.5, 0.5]]}}, "measured": ["Measured at an unlisted temperature: a = 3.980 Å (Wyckoff, Crystal Structures, volume 1, 1963; COD 9008825). The relaxed volume is 14.1% larger."], "notes_on_the_results": {"notes": ["Relaxed TlBr: space group Pm-3m, 2 atoms in the primitive cell, 35.97 Å³ per atom, 6.56 g/cm³", "Neighbours: Tl has 8 Br at 3.60 Å [TlBr₈ cube]. Br has 8 Tl at 3.60 Å.", "Formation energy: −0.846 eV per atom, from hcp Tl (space group P6_3/mmc) and solid Br₂ (space group Cmce).", "Magnetism: no moments survive from a start with parallel spins.", "Band gap (revPBE): 2.28 eV, direct, at X. Spin–orbit coupling, which is left out, may narrow this gap. In our tests on 202 insulators with thallium, pooled over methods from PBE and r²SCAN to hybrids and G₀W₀, it took 0.15 eV off the gap in the median, and up to 1.0."]}, "run_times": {"this_calculation": ["revPBE single point (2 atoms, 128 k-points, spin-polarised): 1 s on 4 vCPUs (Intel Xeon).", "revPBE relaxation, 2 runs (2 atoms): 2 s (500 k-points, 4 steps) and 3 s (128 k-points, 8 steps) on 4 vCPUs (Intel Xeon).", "revPBE single point with band energies, 2 runs (2 atoms, 128 k-points): 1 s (bands at 50 k-points) and 1 s (bands at 21 k-points) on 4 vCPUs (Intel Xeon).", "Together these used 32 vCPU-seconds."]}}